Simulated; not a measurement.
{"formula": "NaTmS2", "space_group": "R-3m", "property": "relaxed structure and formation energy", "method": {"name": "r²SCAN", "program": "our DFT code", "known_error": "On compounds of trivalent lanthanides with 4f in the core in our tests, it missed measured volumes by 1.5% and five formation enthalpies by 0.1 eV per atom on average. Its competing phases and elements may have used one too. Put on one zero, their energies agreed within 0.13 meV per atom in nine of ten, but about one magnetic run in fifty ended in another state."}, "notes": ["A learned potential took the relaxation's first steps, and DFT finished it. No distortion of lower symmetry was looked for, except any that an order of spins or orbitals brings, so the crystal may be unstable against one.", "The hull is built from a list of measured and predicted phases of these elements, in the same method. Most of those were relaxed by a learned potential and then loosely by DFT, which in a few left the potential's cell as it was.", "Tm is calculated as trivalent, with its 4f electrons held in the core, so their moment and levels are left out. Its PAW file is pslibrary's, regenerated with an added f projector that was set by agreement with VASP.", "The gap in r²SCAN is usually too narrow, but the 4f levels that are left out, above all Pr's and Tb's, can really lie inside a wide gap, and make the real one narrower still."], "structure": {"cell": {"a": 3.912, "c": 19.817}, "sites": [["Na", "3a", 0, 0, 0], ["Tm", "3b", 0, 0, 0.5], ["S", "6c", 0, 0, 0.2418]], "relaxed_in": "r²SCAN", "before_relaxation": {"source": "a measured one from the Crystallography Open Database", "space_group": "R-3m", "cell": {"a": 3.916, "c": 19.767}, "sites": [["Na", "3a", 0, 0, 0], ["Tm", "3b", 0, 0, 0.5], ["S", "6c", 0, 0, 0.2427]]}}, "values": {"formation_energy_eV_per_atom": -2.151, "energy_above_hull_meV_per_atom": 0, "band_gap_eV": 2.74, "gap_is_direct": false, "least_direct_gap_eV": 3.65, "density_g_per_cm3": 4.86, "volume_Å3_per_atom": 21.89, "magnetic_order_without_4f_moments": "none", "dimensions_of_bonding": 3, "is_polar": false, "nearest_neighbours_Å": {"Tm–S": 2.7, "Na–S": 2.9}, "neighbours": {"Na": "6 S at 2.90 Å [NaS₆ octahedron, angles 85 to 95°]", "Tm": "6 S at 2.70 Å [TmS₆ octahedron]", "S": "3 Tm at 2.70 Å and 3 Na at 2.90 Å"}, "shortest_distances_of_other_pairs_Å": {"Na–Na": 3.91, "Tm–Tm": 3.91}, "lowest_mixture_of_other_formulas": [{"formula": "Tm2S3", "space_group": "Ia-3", "share_of_atoms": 0.625, "formation_energy_eV_per_atom": -2.397, "structure_is_from": "the Materials Project"}, {"formula": "Na2S", "space_group": "Fm-3m", "share_of_atoms": 0.375, "formation_energy_eV_per_atom": -1.274, "structure_is_from": "the Materials Project"}], "energy_above_that_mixture_meV_per_atom": -175}, "measured": ["Measured at 293 K: a = 3.916 Å and c = 19.767 Å (Schleid and Lissner, European Journal of Solid State and Inorganic Chemistry 30, 829, 1993; COD 4030531). The relaxed volume is 0.1% larger. In the measured cell, the relaxed fractional coordinates put every atom within 0.02 Å of its measured place.", "Measured: volume 21.88 Å³/atom (293 K, diffraction)."], "notes_on_the_results": {"notes": ["The formation energy is relative to bcc Na, hcp Tm (with weak ferromagnetic 5d moments in r²SCAN; another order or stacking of that metal may lie slightly lower) and orthorhombic S₈.", "Learned potentials relaxed some other structures of this formula and put them higher, and DFT didn't calculate them, so one may still be lower. The nearest are in space groups P6_3/mmc and I4_1/amd, and are estimated to lie about 25 and 45 meV per atom higher.", "The relaxed crystal is itself among the listed phases, one from the Materials Project, and the Materials Project or the COD lists a sample in its space group.", "Formation energies here have false steps from one lanthanide to the next. The energy above the hull mostly cancels these steps. These calculations overstate the lanthanides' contraction. In our r²SCAN tests against measured cells, insulators' volumes were typically 2% too large with Pr or Nd and 1 to 2% too small with Dy to Tm, against 0.5% too large with Y, La or Lu.", "No moments survive from a start with parallel spins.", "The band gap is indirect, from Γ to the zone-boundary point k = (0, 0.5, 1). The least direct gap lies at the zone-boundary point k = (0, 0.5, 1). Here k is in the reciprocal axes of the conventional cell."]}, "run_times": {"relaxation_and_ground_state": ["Our DFT code, r²SCAN single point, 2 runs (4 atoms): 7 s (108 k-points, spin-polarised) and 7 s (500 k-points) on 4 vCPUs (AMD EPYC).", "Our DFT code, r²SCAN relaxation (4 atoms, 108 k-points, 6 steps): 8 s on 4 vCPUs (AMD EPYC).", "Our DFT code, r²SCAN single point with band energies, 2 runs (4 atoms, 108 k-points): 5 s (bands at 8 k-points) and 7 s (bands at 88 k-points) on 4 vCPUs.", "Together these used 2.3 vCPU-minutes."]}}